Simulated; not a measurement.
{"formula": "CoCl2", "space_group": "R-3m", "property": "electronic permittivity and Born charges", "method": {"name": "HSE06 perturbation theory, with the ions held, on the structure from r²SCAN+U+rVV10 (U = 2.3 eV on Co), in its magnetic order", "program": "dft", "known_error": "In our tests of HSE06 on 15 magnetic insulators, beside four in which it gave no value or didn't finish, the electronic permittivity was typically 6% from the measured one, and no crystal's mean error was much over 10%, except in two compounds of Eu, whose values were 20 and 51% too high, but no tested crystal was made of layers or chains."}, "notes": ["The indices and the reflectance, at normal incidence, hold well below the gap and above the vibrations, and the polarisability is by Clausius and Mossotti's relation. A single permittivity is a mean over directions, and the single index and the reflectance follow from the mean electronic permittivity. The principal indices are listed lowest first, and the birefringence is their spread.", "Tensors have x along a and y in the plane of a and b, and a Born tensor is that of the atom at its site's listed position, with a row for each direction of the field.", "The structure's stability wasn't tested in HSE06.", "The remaining notes are on the crystal's structure and ground state.", "In our tests on five chlorides and bromides, the gap in r²SCAN with a U was up to 1.5 eV too narrow.", "r²SCAN+U+rVV10 can choose the wrong magnetic order, or give one to a crystal that really has none."], "caution": "Some of these results are doubtful; see the notes after them.", "structure": {"cell": {"a": 3.555, "c": 17.174}, "sites": [["Co", "3a", 0, 0, 0], ["Cl", "6c", 0, 0, 0.2559]], "relaxed_in": "r²SCAN+U+rVV10 (U = 2.3 eV on Co)", "starting_structure": "a measured one from the Crystallography Open Database"}, "values": {"electronic_permittivity": 3.41, "refractive_index": 1.85, "principal_refractive_indices": [1.718, 1.909, 1.909], "birefringence": 0.192, "reflectance_below_the_gap": 0.089, "electronic_polarisability_Å3_per_formula_unit": 6.67, "electronic_permittivity_tensor": [[3.65, 0, 0], [0, 3.65, 0], [0, 0, 2.95]], "born_charges_e": [{"site": "Co", "mean": 2.0, "tensor": [[2.33, 0, 0], [0, 2.33, 0], [0, 0, 1.35]]}, {"site": "Cl", "mean": -1.0, "tensor": [[-1.17, 0, 0], [0, -1.17, 0], [0, 0, -0.67]]}]}, "measured": ["Measured: refractive index 1.51 (at 630 nm)."], "ground_state": {"method": "r²SCAN+U+rVV10", "program": "dft", "energy_above_hull_meV_per_atom": 0, "magnetic_order": "antiferromagnetic"}, "notes_on_the_results": {"notes": ["Those differ slightly, which adds to the error of any difference between the runs, and can by itself fail a check.", "The field's k-mesh was a little too coarse. So HSE06's response is corrected by half of the change that PBEsol+U shows from that mesh to a converged one, since HSE06's electronic permittivity changed by about that share in our tests. Uncorrected, the mean electronic permittivity is 3.37."]}, "run_times": {"this_property": ["HSE06 single point (6 atoms, 16 k-points, spin-polarised): 19 s on 16 vCPUs (AMD EPYC).", "HSE06 DFPT permittivity and Born charges with their ground state (6 atoms, 16 k-points, spin-polarised): 2.5 min on 16 vCPUs (AMD EPYC).", "PBEsol+U single point, 5 runs (6 atoms, spin-polarised): from 4 s (100 k-points) to 9 s (432 k-points) on 4 vCPUs (AMD EPYC), summing to 28 s.", "PBEsol+U search for the lowest filling of the orbitals, 2 runs (6 atoms, 16 k-points, spin-polarised, light settings): 2 to 7 s each on 4 vCPUs.", "PBEsol+U single point with band energies, 2 runs (6 atoms, 432 k-points, spin-polarised): 11 s (bands at 61 k-points) and 12 s (bands at 21 k-points) on 4 vCPUs (AMD EPYC).", "PBEsol+U DFPT permittivity and Born charges with their ground state (6 atoms, 16 k-points, spin-polarised): 19 s on 4 vCPUs (AMD EPYC).", "PBEsol+U DFPT permittivity and Born charges with their ground state (6 atoms, 128 k-points, further k-points of its own for the field's response, spin-polarised): 50 s on 4 vCPUs (AMD EPYC).", "Together these used 54 vCPU-minutes."]}}